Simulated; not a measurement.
{"film": "amorphous In–Ga oxide (In:Ga = 1:5)", "defect": "one F in place of an O", "series": "F atoms in place of O in amorphous In–Ga oxide (In:Ga = 1:5), from site to site", "method": "Plane-wave PAW DFT in our DFT code, at the one k-point (¼, ¼, ¼) and at the film's own fixed lattice. r²SCAN found the structures, with the middle of a smooth cutoff at 330 eV in the searches and then at 540 eV. HSE06, DD-PBE0 and HISS are single points at those structures, at 510 eV. DD-PBE0 has 1/ε∞ = 0.298 of exact exchange, by the film's calculated ε∞, and HISS is a double range-separated hybrid. An even number of electrons was relaxed without spin, and then tested for a lower magnetic state in r²SCAN, but not in the hybrids. \"HSE06, relaxed\" is no single point, but has each structure converged again in HSE06. At each charge DFT relaxed starting structures about the site. Where a first round of those gave a form of the wanted sort, with an even number of electrons, a learned potential proposed more. The lowest form of that sort was taken, which needn't be the lowest in the cell. Where hops were searched, it then settled, step by step, into any lower minimum that it reaches with its charge kept, either over less than 0.2 eV or, if that minimum is no hop away, by a way no higher than its lowest hop. The film wasn't annealed about it. At +1 it's the ion F⁻ at the chosen O's site, or within 2.5 Å of it. At −1, r²SCAN searched for a form that traps two further electrons on metals, of which one lies within 4.2 Å of that site or of the ion. Where there is none, or the level (+1/−1) lies over the conduction edge, it's a shallow donor as far as this search shows, and any such trap is at most metastable. Its starts had the ion at or beside its site, so that form and level are for an ion that has had no time to diffuse away. Parting into a neutral vacancy and a distant ion is often lower, and is estimated apart, where both were calculated. That adds the vacancy's formation energy to that of the added ion that is its cell's lowest in r²SCAN, with no interaction or barrier. Charge 0 wasn't searched, since all three traps of one electron that we tested gave it to the band in a larger cell. A formation energy has the Fermi level at the same method's conduction edge, counts F from ½F₂ and O from ½O₂ at rest, and has Kumagai and Oba's correction for a charge's images. A level (q/q′) is the Fermi level at which those charges' lowest forms tie. Unless they say otherwise, levels are counted from the same method's conduction edge in the perfect cell, with its atoms at rest, so a positive one is in the band. The valence edge is that cell's highest filled level, and a level under it means that the holes would rather be in the band. Two charges' forms may lie at different places, and what is calculated from both then includes the energy of that move. The edges are from a 2×2×2 mesh through Γ. Electrons that spread over more than a quarter of the atoms are the band's, and give no value. Atoms' charges and spins, lengths and harmonic wavenumbers are r²SCAN's, the last with all but the defect's own atoms held. A free energy adds the ideal gases, those atoms' modes and an O₂'s spin states, less the chosen O's three modes for each O of the film that those atoms include or replace, and no other change in the film's vibrations or edges. To see whether the glass itself had relaxed, each of r²SCAN's forms was undone and relaxed, which can miss a gain. A form one hop away wasn't, and may include one. It's the end of a hop that was recorded, and others may end lower. In, Ga and Zn count as bonded to O, F or N within 2.65, 2.35 and 2.5 Å, and to Cl within 0.35 more. Two anions are bonded within 2.1 Å, or 2.3 with Cl. A metal's count of O leaves out an added O₂. Its bond to O is broken or made if it passes that length by 0.15 Å on both sides. Coordinates are in Å from the middle of the defect's anions, or from the O that has most of a lone hole, as are a form's distances to the chosen site and to other forms. The film's change leaves out any atom that is added or taken out, with its bonds.", "film's_making": "The film is modelled by 8 cubic, periodic and stoichiometric cells of 180 atoms, with no surface and no hydrogen of their own. A learned potential cooled each from a melt, at 10 K/ps from 1,900 to 700 K, at no pressure. r²SCAN relaxed the cells to zero pressure, though a cube keeps a shear stress of about 1 GPa, and aged them: it put a vacancy (neutral, and +2) or a proton at each O, or a hydride beside each metal atom, relaxed, undid that and relaxed again, and kept any form that was over 0.04 eV lower with no O–O or metal–metal bond. A wider search can still find lower ones. A sputtered or ALD film isn't made so, and its structure may differ.", "known_errors": "At 30 sites of ten such defects in three compositions, r²SCAN's search was repeated with up to twice the starts and other random shakes. Of their 55 forms, 51 kept their energy within 0.05 eV. The other four differed by 0.3 to 0.5 eV (20 to 35% of r²SCAN's mean gap), two each way, so a search can miss a lower form. The two that fell were among the five traps beside F or Cl, so the level (+1/−1) may well be too high, there by 0.15 eV. In cells four times as large, relaxed again in r²SCAN at the lower cutoff and with no new search, 55 formation energies moved by 0.13 eV, and 39 levels by 0.12 (root mean squares; both about 9% of that gap). Those of charged added O, of two holes and of two trapped electrons moved by up to 0.5. At the same structures, 16 r²SCAN levels differed in VASP by 0.04 eV, and 47 formation energies by 0.08 (root mean squares; 3 and 6% of that gap). From each method's conduction edge, 27 two-electron levels of added O, and of N, F or Cl in an O's place, lay on average 0.60 eV higher in r²SCAN than in the RPA with G₀W₀'s edge, and 0.42 higher in HSE06 (20 and 14% of G₀W₀'s gap). DD-PBE0's and HISS's differed from the RPA's by 2 and 4% of it (root mean squares).", "lab_check": "No energy or level of this defect in an amorphous film was compared with a measurement, so those and their trends with composition are unchecked. In crystals, the enthalpies of making ZnF₂ and GaF₃ from their metals' oxides and F₂, with O₂ given off, were compared with measured ones, at 298 K and with r²SCAN's harmonic modes. HSE06's were 2.5% off (0.05 eV for each F; a root mean square), within our bar of 0.2 eV, r²SCAN's and DD-PBE0's 3%, and HISS's 6%. In crystalline In₂O₃ and ZnO, r²SCAN's search found no form that traps further electrons. That agrees with measured films of In₂O₃ and (Mg,Zn)O, in which F is a shallow donor, though most of their F gives no carrier. HSE06's gap of amorphous InGaZnO₄ is 21% under measured ones, and DD-PBE0's and HISS's are 8 to 9% over.", "cell": {"atoms": "In12 Ga60 O108", "side_Å": 12.98, "film's_density_g/cm³": 5.5}, "site": "cell 8, site 93 (InGa2), an O that was chosen at random, apart from its cell's others", "that_O_in_the_perfect_film": {"its_metals_(and_how_many_O_each_has)": "Ga at 1.82 Å (4 O), Ga at 1.85 Å (4 O), In at 2.13 Å (5 O)", "Bader_charge_e": -1.31, "electron's_potential_energy_over_the_mean_at_O_eV": -0.03, "atoms_within_3.5_Å_of_it_xyz": "O 0.00 0.00 0.00; Ga 1.16 -0.85 -1.12; Ga -1.20 1.25 0.62; In -0.95 -1.77 0.69; O -2.29 -0.18 1.27; O 0.70 -2.55 -0.42; O 1.64 1.01 2.43; O 1.85 1.68 -1.84; O 0.81 -0.91 -2.89; O 0.25 -1.97 2.46; O 0.55 3.12 0.21; O -1.99 2.45 -0.54; O 2.99 -0.78 -0.91; O -0.89 2.22 2.19; Ga 0.66 -0.29 3.19; O -2.61 -1.10 -1.66"}, "cell's_gap_eV": {"r²SCAN": 1.92, "HSE06": 3.04, "DD-PBE0": 4.22, "HISS": 4.04, "HSE06, relaxed": 3.08}, "calculated_static_permittivity_in_the_correction": 11.8, "charges": [{"charge": "+1", "starting_structures": "24", "it_is": "a fluoride ion", "its_anions": [{"atom": "F", "its_metals_(and_how_many_O_each_has)": "Ga at 1.90 Å (3 O), Ga at 1.98 Å (3 O), In at 2.57 Å (5 O)", "Bader_charge_e": -0.79}], "from_the_chosen_site_Å": 0.12, "film's_change": {"furthest_move": "In by 0.36 Å", "bonds_made": "1 In–O"}, "atoms_within_3.5_Å_xyz": "F 0.00 0.00 0.00; Ga 1.10 -1.11 -1.07; Ga -1.40 1.21 0.72; In -1.11 -2.08 1.03; O -2.31 -0.33 1.18; O 0.56 -2.66 -0.23; O 1.76 1.61 -1.79; O 1.51 0.88 2.46; O 0.45 3.02 0.26; O 0.72 -1.05 -2.80; O 2.89 -0.88 -0.85; O -2.06 2.37 -0.50; O -0.93 2.07 2.29; O 0.32 -2.04 2.52; Ga 0.51 -0.36 3.31; O -2.73 -1.19 -1.71", "its_own_atoms'_wavenumbers_cm⁻¹": [472, 218, 164], "formation_energy_eV": {"r²SCAN": -0.12, "HSE06": 0.16, "DD-PBE0": 0.66, "HISS": 0.61, "HSE06, relaxed": 0.19}, "of_which_the_images'_correction_in_r²SCAN_eV": 0.12, "to_add_for_a_free_energy_eV": {"against": "1 bar of F₂ and 0.2 bar of O₂", "100 °C": -0.07, "250 °C": -0.1, "400 °C": -0.13}}, {"charge": "−1", "starting_structures": "45, of which 24 shared their charge with a band, or had no bond to hold it", "it_is": "a fluoride ion, with two electrons trapped near it", "its_anions": [{"atom": "F", "its_metals_(and_how_many_O_each_has)": "Ga at 1.85 Å (3 O), Ga at 2.03 Å (2 O)", "Bader_charge_e": -0.79}], "trapped_electrons": {"of_the_highest_filled_level": "Ga with 2 O has 24% (and gains 0.64 e), In with 4 O has 17% (and gains 0.51 e)", "closest_of_those_metals": "Ga–In at 2.67 Å, against 3.04 in the perfect film"}, "from_the_chosen_site_Å": 0.9, "film's_change": {"furthest_move": "O by 1.57 Å", "move_over_0.5_Å": "3 O and 1 Ga", "bonds_broken": "3 Ga–O", "bonds_made": "1 In–O and 1 Ga–O"}, "atoms_within_3.5_Å_xyz": "F 0.00 0.00 0.00; Ga 0.46 -1.44 -1.07; Ga -1.75 0.69 0.76; O 1.11 1.36 -1.84; O 2.26 -1.26 -0.85; O -0.14 2.74 0.31; O 0.86 0.53 2.61; In -1.92 -1.98 0.81; O -0.16 -2.93 -0.24; Ga 2.67 0.53 -1.24; O 2.57 1.65 0.31; O 0.02 -1.34 -2.79; O -2.54 1.93 -0.42; Ga 2.51 0.76 1.95; O -1.57 1.74 2.30; Ga 1.45 2.89 -0.79; Ga -0.19 -0.77 3.30", "its_own_atoms'_wavenumbers_cm⁻¹": [458, 310, 161], "trapped_electrons'_Kohn–Sham_level_from_the_conduction_edge_eV": {"r²SCAN": -1.31, "HSE06": -2.03, "DD-PBE0": -3.09, "HISS": -2.68, "HSE06, relaxed": -2.08}, "formation_energy_eV": {"r²SCAN": 1.2, "HSE06": 0.99, "DD-PBE0": 0.54, "HISS": 0.78, "HSE06, relaxed": 0.97}, "of_which_the_images'_correction_in_r²SCAN_eV": 0.07, "to_add_for_a_free_energy_eV": {"against": "1 bar of F₂ and 0.2 bar of O₂", "100 °C": -0.06}}], "between_the_charges'_forms_in_r²SCAN_Å": {"+1 and −1": 0.8}, "levels_from_the_conduction_edge_eV": {"(+1/−1)": {"r²SCAN": 0.66, "HSE06": 0.42, "DD-PBE0": -0.06, "HISS": 0.09, "HSE06, relaxed": 0.39}}, "stablest_of_these_charges_at_the_conduction_edge,_before_any_hop": {"r²SCAN": "+1", "HSE06": "+1", "DD-PBE0": "−1", "HISS": "+1", "HSE06, relaxed": "+1"}, "those_methods_agree_on_it": false, "formation_energy_of_this_site's_bare_vacancy,_before_any_settling_elsewhere,_by_charge_eV": {"+2": {"r²SCAN": 5.66, "HSE06": 5.95, "DD-PBE0": 7.05, "HISS": 7.22, "HSE06, relaxed": 6.01}, "0": {"r²SCAN": 4.17, "HSE06": 4.07, "DD-PBE0": 4.21, "HISS": 4.62, "HSE06, relaxed": 4.07}}, "energy_of_filling_it_from_½F₂,_with_electrons_at_the_conduction_edge_eV": {"from charge 0 to +1": {"r²SCAN": -4.29, "HSE06": -3.91, "DD-PBE0": -3.55, "HISS": -4.01, "HSE06, relaxed": -3.89}, "from charge +2 to +1": {"r²SCAN": -5.78, "HSE06": -5.79, "DD-PBE0": -6.39, "HISS": -6.61, "HSE06, relaxed": -5.83}}, "if_it_parts_into_that_vacancy_and_a_distant_ion": {"added_ions_compared_in_this_cell": 2, "formation_energy_of_the_lowest_at_−1_eV": {"r²SCAN": -3.55, "HSE06": -3.53, "DD-PBE0": -4.08, "HISS": -4.11, "HSE06, relaxed": -3.56}, "its_sum_with_the_neutral_vacancy's_eV": {"r²SCAN": 0.62, "HSE06": 0.55, "DD-PBE0": 0.14, "HISS": 0.51, "HSE06, relaxed": 0.52}, "that_sum_over_the_searched_form_at_−1_eV": {"r²SCAN": -0.58, "HSE06": -0.45, "DD-PBE0": -0.4, "HISS": -0.27, "HSE06, relaxed": -0.45}, "level_(+1/−1)_with_that_sum,_from_the_conduction_edge_eV": {"r²SCAN": 0.37, "HSE06": 0.19, "DD-PBE0": -0.26, "HISS": -0.05, "HSE06, relaxed": 0.16}}, "notes": ["At charge −1, the film doesn't go back once the defect is undone, but in r²SCAN stays 0.46 eV over where it began.", "In r²SCAN, HSE06, HISS and relaxed HSE06 it's a shallow donor here, unless the ion can leave its site behind, and this form at −1 is at most metastable."], "note_on_the_runs": "A run of rough relaxations has up to four, with the time of all and the steps of the longest.", "run_times": ["rough r²SCAN relaxations of a search, in our DFT code, 29 runs (180 atoms): 110 to 4,072 s each on 4 vCPUs (AMD EPYC, Intel Xeon).", "relaxations with a learned potential, and not DFT (180 atoms): 6 s on one shared H100.", "r²SCAN relaxation and single point, in our DFT code, 4 runs (180 atoms): 257 to 702 s each on 8 vCPUs (AMD EPYC, Intel Xeon).", "single points in HSE06, DD-PBE0, HISS, with the search for lower states, in our DFT code, 3 runs (180 atoms): 40 to 42 s each on one H100.", "HSE06 relaxation and single point, in our DFT code, 3 runs (180 atoms): 23 to 28 s each on one H100.", "r²SCAN force constants by finite differences, in our DFT code, 3 runs (180 atoms): 277 to 413 s each on 8 vCPUs (AMD EPYC, Intel Xeon).", "the molecule F₂ in each method, with its modes, in our DFT code (2 atoms): 280 s on 8 vCPUs (Intel Xeon).", "the molecule O₂ in each method, in our DFT code (2 atoms): 52 s on one H200.", "rough r²SCAN relaxations of a search, in our DFT code (180 atoms): 34 s on 8 vCPUs (AMD EPYC).", "single points in r²SCAN, HSE06, DD-PBE0, HISS, with the search for lower states, in our DFT code (180 atoms): 133 s on one H100.", "single points in HSE06, with the search for lower states, in our DFT code (180 atoms): 40 s on one H100."]}